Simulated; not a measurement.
{"formula": "BaYMnS4", "space_group": "P-1", "property": "orbital make-up of the electronic states", "method": {"name": "r²SCAN, with Löwdin's projections of the states", "program": "our DFT code", "known_error": "In our tests on 61 crystals, our DFT code and VASP agreed within 0.05 eV on a centre and 1 point on a share nine times in ten, but another choice of orbitals often changes a share by 10 to 60% of itself, and typically moves a centre by 0.1 eV, or by 0.3 for an early metal's d and 0.7 for a metal's p."}, "notes": ["Our DFT code projects the states on free atoms' orbitals, made orthogonal by Löwdin's method, and our own script averages over energy, so counts and shares are approximate.", "A shell's centre is the mean energy of the middle 80% of its filled states, over all its element's atoms, and its marks are the means around their 10% and 90% points. Its count includes its share of the bonds, so a formally empty shell has one too.", "Energies are from the valence-band top, and states are counted down to −12 eV, or −17 for Ba 5p, Y 4d and S 3p. A shell may have gaps between its marks, so its centre is a mean and needn't be a level. Weight in a distant band can pull a mark far out, and the centre too.", "The shares of the highest filled and the lowest empty state are means over any states that are degenerate with them. Those within 0.3 eV can differ, since a flatter band nearby can outweigh that state.", "The rest of the states lies in shells that aren't named, such as most elements' outer s, or in no orbital, as between the atoms. Most metals' empty p shells aren't projected on, so their neighbours' counts and shares take in part of that weight.", "The empty d shell of Ba is projected on for the shares, and not for the counts.", "The d shells of Ba and Y are wide enough to take in part of the neighbours' states, so their weight in the filled states can be too high.", "These states are calculated without spin–orbit coupling, which would split Ba 5p.", "The remaining notes are on the crystal's structure and ground state.", "r²SCAN can choose the wrong magnetic order, or give one to a crystal that really has none."], "caution": "The crystal's structure or ground state is in some doubt; see the notes after the results.", "structure": {"cell": {"a": 6.307, "b": 6.685, "c": 8.542, "alpha": 72.45, "beta": 89.95, "gamma": 85.06}, "sites": [["Ba", "2i", 0.2461, 0.259, 0.4395], ["Y", "2i", 0.2097, 0.2442, 0.9418], ["Mn", "2i", 0.2666, 0.7652, 0.8256], ["S", "2i", 0.0067, 0.9865, 0.2251], ["S", "2i", 0.2287, 0.5553, 0.0883], ["S", "2i", 0.2518, 0.5654, 0.6497], ["S", "2i", 0.4972, 0.9944, 0.2094]], "relaxed_in": "r²SCAN", "starting_structure": "a calculated one from the Alexandria database"}, "values": {"filled_shells": {"Ba 5p": {"electrons_per_atom": 6.0, "centre_eV": -12.63, "lower_mark_eV": -13.3, "upper_mark_eV": -11.6}, "Y 4d": {"electrons_per_atom": 1.8, "centre_eV": null, "lower_mark_eV": null, "upper_mark_eV": -1.1}, "Mn 3d": {"electrons_per_atom": 5.4, "centre_eV": -2.81, "lower_mark_eV": -4.2, "upper_mark_eV": -0.6}, "S 3p": {"electrons_per_atom": 4.9, "centre_eV": -2.52, "lower_mark_eV": -4.2, "upper_mark_eV": -0.9}}, "shares_within_0.3_eV_of_the_valence_band_top_percent": {"S 3p": 58, "Mn 3d": 31, "Y 4d": 3, "Ba 5d": 3, "the rest": 4}, "shares_within_0.3_eV_of_the_conduction_band_bottom_percent": {"S 3p": 59, "Mn 3d": 30, "Y 4d": 3, "Ba 5d": 2, "the rest": 5}, "shares_of_the_highest_filled_state_percent": {"S 3p": 61, "Mn 3d": 30, "Ba 5d": 3, "Y 4d": 2, "the rest": 3}, "shares_of_the_lowest_empty_state_percent": {"S 3p": 60, "Mn 3d": 29, "Y 4d": 4, "Ba 5d": 2, "the rest": 5}}, "ground_state": {"method": "r²SCAN", "program": "our DFT code", "energy_above_hull_meV_per_atom": 98, "magnetic_order": "antiferromagnetic"}, "notes_on_the_results": {"notes": ["Part of Y 4d lies far down, among the s bands, which pull its lower mark down to −12.2 eV, and can pull its centre too, which comes out at −3.74 eV, so neither is given as a value.", "The highest energy at which Ba 5p holds most of the states is −12.54 eV, with no empty range between that and the next filled states.", "The remaining notes are on the crystal's structure and ground state.", "The crystal's relaxation began in space group P2_1/m with 14 atoms in the primitive cell, and didn't keep that symmetry.", "Without a U, the gap in r²SCAN of a compound with moments on an open d shell can be several times too narrow."]}, "run_times": {"this_property": ["Our DFT code, r²SCAN single point with density of states, 2 runs (28 atoms, 48 k-points, 294-point k-mesh for the density of states, spin-polarised): 5.0 to 5.8 min each on 16 vCPUs (AMD EPYC).", "Of these, the runs added for the analysis of the shells (methods run: r²SCAN) used 79 vCPU-minutes.", "Of these, the runs added for the analysis of the band edges (methods run: r²SCAN) used 92 vCPU-minutes.", "A calculation may also rest on runs that weren't added for it."]}}